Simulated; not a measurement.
{"formula": "RuSi", "space_group": "P2_13", "property": "point defect", "of": {"defect": "Ga on Si's site"}, "method": {"name": "DD-RSH-CAM supercell at one k-point, with the atoms relaxed from where r²SCAN left them after a search in PBEsol, and corrected for its size, with r²SCAN's changes of energy in a larger supercell of 160 atoms", "program": "VASP 6.6.1, with our DFT code for the band gap and the permittivities, and pydefect 0.10.1 for the correction", "known_error": "Four deep acceptors' levels were 0.4 to 1.2 eV deeper than measured; those tests had no larger supercell and no relaxation in the hybrid."}, "notes": ["Those differ slightly, which adds to the error of any difference between the runs, and can by itself fail a check.", "This method can miss carriers that trap themselves on low-spin Co in its oxides, so it may miss one on Ru here, and a shallow level may in truth be deep.", "Only the nearest neighbours are listed, so longer bonds may be left out.", "A shallow level's depth isn't the hybrid's own, since the model takes its mass and permittivity from the study in r²SCAN.", "The remaining notes are on the crystal's structure and ground state.", "In an intermetallic compound, boride, carbide or silicide of a transition metal, the gap in r²SCAN can be too wide as well as too narrow."], "caution": "Some of these results are doubtful; see the notes after them.", "structure": {"cell": {"a": 4.705}, "sites": [["Ru", "4a", 0.1207, 0.1207, 0.1207], ["Si", "4a", 0.4125, 0.4125, 0.4125]], "relaxed_in": "r²SCAN", "starting_structure": "a calculated one from the Materials Project"}, "values": {"host_band_gap_eV": 0.5, "stable_charges": [0, -1], "transition_levels": [{"charges": "0/-1", "above_valence_band_eV": 0.01, "below_conduction_band_eV": 0.49, "kind": "shallow acceptor"}]}, "ground_state": {"method": "r²SCAN", "program": "our DFT code", "energy_above_hull_meV_per_atom": 0, "magnetic_order": "none"}, "notes_on_the_results": {"notes": ["Charges from +1 to −1 were calculated, in a supercell of 72 atoms whose images lie 10.5 Å apart. There, at one mean-value k-point, away from Γ, VASP relaxed nine defect structures with PBEsol, and then, with r²SCAN, the best at each charge that the defect held. A relaxation stops, often at its first step in the second functional, once it is predicted to gain under 4 meV more in the first or 8 meV in the second, and that gain is counted. One that runs out of steps may have up to 50 meV left. The size correction (after Kumagai and Oba) uses a static permittivity of 46, from our DFT code's perturbation theory with r²SCAN. That functional gives this crystal a direct gap of only 0.40 eV, so the permittivity is a rough one, from a coarse k-mesh that avoids the points of high symmetry.", "VASP then relaxed the perfect cell and two of the defect's structures in DD-RSH-CAM, on the same lattice. The perfect cell's atoms moved by up to 0.01 Å, which gained 0.03 eV, and the defect's structures were given the same moves beforehand. The valence-band top is the perfect cell's highest level, moved by r²SCAN's step from its k-point to the true top. The gap of 0.50 eV is DD-RSH-CAM's by our DFT code on r²SCAN's structure, plus the 0.01 eV by which relaxing widened it at the cell's k-point. DD-RSH-CAM's share of exact exchange falls from 100% at short range to 3% at long range, which is the inverse of the crystal's electronic permittivity, and is half way between at 0.3 Å. Where a band edge is made of d levels whose shell isn't full, DD-RSH-CAM's gap can be far too wide: by 1 to 3 eV in the monoxides from MnO to NiO (Liu et al., 2020, J. Phys.: Condens. Matter 32, 015502). In our tests it is 0.7 eV too wide in TiO₂, whose shell is empty, and in LiCoO₂, whose cobalt has no moment, it is 6.5 eV where HSE06 gives 4.2.", "With r²SCAN, VASP also relaxed the states that are stable or nearly so in a larger supercell, of 160 atoms whose images lie 14.1 Å apart, and corrected them likewise. That changed their energies by 0.00 eV at −1. DD-RSH-CAM wasn't run in that cell, and its energies at those charges are given the same changes.", "As the Fermi level rises through the gap, the defect's charge goes from 0 to −1. (0/−1) is shallow: no deeper state of its hole was found, and a hydrogen-like model with a calculated band mass of 1.5 free-electron masses binds it by roughly 0.01 eV. No positive state was found to be stable in the gap.", "Counting from the valence-band top, the study from r²SCAN's energies, in HSE06's gap of 0.7 eV, has (0/−1) shallow, about 0.01 eV from the valence-band top by a hydrogen-like model.", "At a charge of −1, it has 7 Ru at 2.46 to 2.71 Å and 6 Si at 2.89 to 2.92 Å, where Si had 7 Ru at 2.37 to 2.71 Å and 6 Si at 2.93 Å.", "In DD-RSH-CAM some of the charge is in a band at a charge of 0, so that state is left out.", "The defect's own relaxation in DD-RSH-CAM gained 0.01 eV at −1.", "These further numbers aren't settled. A state at a charge of 0 isn't counted, since some of the charge is in a band. If it is counted, then by DD-RSH-CAM's own states, at 0 and −1, (0/−1) lies 0.06 eV above the valence-band top. The energy of so spread a hole depends on the cell. At its one k-point, the perfect crystal's highest filled level lies 0.08 eV below the valence-band top, and the hole gains up to 0.06 eV by exchange with itself."]}, "run_times": {"this_property": ["Our DFT code, r²SCAN DFPT permittivity and Born charges with their ground state (8 atoms, 432 k-points, 1,024-point k-mesh for the density and further k-points of its own for the field's response): 25 s on 16 vCPUs (AMD EPYC).", "Our DFT code, RPA@r²SCAN dielectric matrix at one q-point with its ground state (8 atoms, 4 k-points, 935 empty bands, 150 eV screening cutoff): 7 s on 16 vCPUs (AMD EPYC).", "Our DFT code, DD-RSH-CAM single point (8 atoms, 128 k-points): 14 s on 16 vCPUs (AMD EPYC).", "Our DFT code, DD-RSH-CAM's screened stand-in single point with band energies, 3 runs (8 atoms, 128 k-points): from 36 s (bands at 3 k-points) to 92 s (bands at 10 k-points) on 16 vCPUs (AMD EPYC), summing to 3.5 min.", "Our DFT code, r²SCAN single point (8 atoms, 5×5×5 k-mesh): 2 s on 4 vCPUs (AMD EPYC).", "Our DFT code, HSE06 single point with band energies, 3 runs (8 atoms, 128 k-points): from 31 s (bands at 3 k-points) to 77 s (bands at 10 k-points) on 16 vCPUs (AMD EPYC), summing to 3.0 min.", "Our DFT code, r²SCAN single point with band energies (8 atoms, 250 k-points, bands at 4 k-points): 3 s on 4 vCPUs (AMD EPYC).", "Our DFT code, r²SCAN DFPT permittivity and Born charges with their ground state (8 atoms, 5×5×5 k-mesh): 69 s on 4 vCPUs (AMD EPYC).", "Our DFT code, r²SCAN DFPT Γ-point phonons with their ground state (8 atoms, 5×5×5 k-mesh): 4.8 min on 4 vCPUs (AMD EPYC).", "pydefect, finite-size charge corrections, 10 runs: 2 to 3 s each on 4 vCPUs (AMD EPYC), summing to 23 s.", "Its runs, timed or not, include those on the perfect crystal, and the semilocal search for the defect's structures."]}}